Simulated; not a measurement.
{"series": "Loss of X from TiX2 as a radical, in the gas", "what_changes": "the ligand X", "about": "These values are gathered from the members' own records, and the series may have further members that aren't given here. A pair of members is compared in the methods that have both. The methods disagree on it if two put it in opposite orders, each by more than any stated margin, and it's otherwise too close to tell if one is within that margin. Signs are counted likewise. A percentage is null where the mean size is within the margin. Agreement between methods doesn't show that they're right.", "quantities": [{"quantity": "the reaction's enthalpy at 298 K, in kJ/mol", "methods_and_checks": ["Single points, in Gaussian bases, on PBE0-D3(BJ) structures, with shared vibrational and spin–orbit terms. CCSD(T) is in a triple-zeta basis, with MP2's correction to quadruple zeta. A member may never have been made. The check that follows covers only the members that are marked as within it. On 30 measured transition metals' bond enthalpies (nearly all to F, Cl or methyl, and none of them to Zr or Hf), ωB97M-V is off by a mean of 18 kJ/mol (4.8%), and passes the marks that were set beforehand."], "members": [{"member": "TiH2 (X = H)", "note": "CCSD(T) is unsure for TiH, whose T1 diagnostic is 0.052.", "ωB97M-V": 269.5, "PBE0-D3(BJ)": 250.0, "r²SCAN-D4": 254.7, "ωB97M(2)": 264.9, "CCSD(T)": 277.0}, {"member": "TiMe2 (X = Me)", "note": "It's within the check. CCSD(T) is unsure for TiMe, whose T1 diagnostic is 0.042.", "ωB97M-V": 264.1, "PBE0-D3(BJ)": 253.9, "r²SCAN-D4": 248.2, "ωB97M(2)": 264.2, "CCSD(T)": 272.6}, {"member": "TiEt2 (X = Et)", "note": "It's within the check. In ωB97M-V the doublet of TiEt is only 17 kJ/mol higher, which is too little to be sure of its spin.", "ωB97M-V": 239.9, "PBE0-D3(BJ)": 233.7, "r²SCAN-D4": 236.5, "ωB97M(2)": 245.0, "CCSD(T)": 259.8}, {"member": "TiF2 (X = F)", "note": "It's within the check.", "ωB97M-V": 617.5, "PBE0-D3(BJ)": 604.9, "r²SCAN-D4": 623.1, "ωB97M(2)": 622.1, "CCSD(T)": 631.9}, {"member": "TiBr2 (X = Br)", "note": "It's within the check.", "ωB97M-V": 411.4, "PBE0-D3(BJ)": 413.5, "r²SCAN-D4": 417.8, "ωB97M(2)": 430.9, "CCSD(T)": 436.2}, {"member": "TiI2 (X = I)", "note": "It's within the check. ωB97M-V's reaction energy is 27 kJ/mol below CCSD(T)'s 394 (both electronic), so the main value is unsure.", "ωB97M-V": 333.9, "PBE0-D3(BJ)": 339.3, "r²SCAN-D4": 338.0, "ωB97M(2)": 357.6, "CCSD(T)": 361.2}, {"member": "Ti(NMe2)2 (X = NMe2, dimethylamido)", "note": "ωB97M-V's reaction energy is 30 kJ/mol below CCSD(T)'s 376 (both electronic), so the main value is unsure. The DFT code warned of Ti(NMe2) in CCSD(T) (other roots), so that method's value is less sure.", "ωB97M-V": 336.0, "PBE0-D3(BJ)": 333.1, "r²SCAN-D4": 337.0, "ωB97M(2)": 351.0, "CCSD(T)": 366.3}], "agreement": {"margin": 4.0, "all methods": {"on_each_member's_sign": {"agree": 7, "disagree": 0}, "on_each_pair's_order": {"agree": 19, "disagree": 1, "too_close_to_tell": 1}}, "PBE0-D3(BJ) against ωB97M-V": {"on_each_member's_sign": {"agree": 7, "disagree": 0}, "on_each_pair's_order": {"agree": 19, "disagree": 0, "too_close_to_tell": 2}, "mean_difference": -6.27, "mean_absolute_difference_as_percent_of_the_mean_size": 2.4, "mean_absolute_difference_in_changes_between_members_as_percent_of_their_mean_size": 7.5}, "r²SCAN-D4 against ωB97M-V": {"on_each_member's_sign": {"agree": 7, "disagree": 0}, "on_each_pair's_order": {"agree": 20, "disagree": 0, "too_close_to_tell": 1}, "mean_difference": -2.43, "mean_absolute_difference_as_percent_of_the_mean_size": 2.1, "mean_absolute_difference_in_changes_between_members_as_percent_of_their_mean_size": 7.7}, "ωB97M(2) against ωB97M-V": {"on_each_member's_sign": {"agree": 7, "disagree": 0}, "on_each_pair's_order": {"agree": 19, "disagree": 0, "too_close_to_tell": 2}, "mean_difference": 9.06, "mean_absolute_difference_as_percent_of_the_mean_size": 2.9, "mean_absolute_difference_in_changes_between_members_as_percent_of_their_mean_size": 9.0}, "CCSD(T) against ωB97M-V": {"on_each_member's_sign": {"agree": 7, "disagree": 0}, "on_each_pair's_order": {"agree": 20, "disagree": 0, "too_close_to_tell": 1}, "mean_difference": 19.0, "mean_absolute_difference_as_percent_of_the_mean_size": 5.4, "mean_absolute_difference_in_changes_between_members_as_percent_of_their_mean_size": 7.8}}}, {"quantity": "the length of the bond that breaks, in Å", "methods_and_checks": ["Relaxed in PBE0-D3(BJ), in the DFT code. On 33 measured gas-phase bond lengths, PBE0-D3(BJ) is off by a mean of 0.009 Å (0.5%), and passes the marks that were set beforehand."], "members": [{"member": "TiH2 (X = H)", "PBE0-D3(BJ)": 1.757}, {"member": "TiMe2 (X = Me)", "PBE0-D3(BJ)": 2.095}, {"member": "TiEt2 (X = Et)", "PBE0-D3(BJ)": 2.09}, {"member": "TiF2 (X = F)", "PBE0-D3(BJ)": 1.79}, {"member": "TiBr2 (X = Br)", "PBE0-D3(BJ)": 2.381}, {"member": "TiI2 (X = I)", "PBE0-D3(BJ)": 2.597}, {"member": "Ti(NMe2)2 (X = NMe2, dimethylamido)", "PBE0-D3(BJ)": 1.898}]}]}